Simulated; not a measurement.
{"formula": "La3Ti2TaO11", "space_group": "Pmc2_1", "property": "electric field gradients and quadrupole couplings", "method": {"name": "r²SCAN", "program": "dft", "known_error": "In our tests on 74 crystals, 83 quadrupole couplings of various elements lay typically 10% from the measured ones, and within 25% four times in five, though small ones can be far off."}, "notes": ["The gradients are for atoms at rest. Vzz is the tensor's principal value of largest size. A coupling is the size of eQVzz/h, for the isotope's tabulated quadrupole moment Q (Stone, IAEA, INDC(NDS)-0833, 2021). A site's number counts its element's sites in the structure's order.", "Spin–orbit coupling is left out, which can move the gradients at and beside Ta. In our tests it moved some heavy elements' by next to nothing, and Bi's in Bi₂Se₃ by over half.", "The remaining notes are on the crystal's structure and ground state.", "In a wide-gap oxide of Ti, V, Nb, Ta, Mo or W, the gap in r²SCAN is typically 0 to 15% below the measured edge of absorption, by our tests."], "caution": "Some of these results are doubtful; see the notes after them.", "structure": {"cell": {"a": 3.928, "b": 20.165, "c": 5.601}, "sites": [["La", "2a", 0, 0.0663, 0], ["La", "2a", 0, 0.2564, 0.4187], ["La", "2b", 0.5, 0.3749, 0.9068], ["Ti", "2b", 0.5, 0.077, 0.4987], ["Ti", "2b", 0.5, 0.2061, -0.0382], ["Ta", "2a", 0, 0.4375, 0.4509], ["O", "2a", 0, 0.0631, 0.5296], ["O", "2a", 0, 0.1943, 0.0025], ["O", "2a", 0, 0.3545, 0.6584], ["O", "2a", 0, 0.3806, 0.1817], ["O", "2a", 0, 0.4775, 0.7956], ["O", "2b", 0.5, 0.0143, 0.2392], ["O", "2b", 0.5, 0.1167, 0.8191], ["O", "2b", 0.5, 0.1485, 0.312], ["O", "2b", 0.5, 0.2562, 0.6978], ["O", "2b", 0.5, 0.2783, 0.1752], ["O", "2b", 0.5, 0.4364, 0.4844]], "relaxed_in": "r²SCAN", "starting_structure": "a calculated one from the Materials Project"}, "values": {"sites": {"La1": {"Vzz_1e21_V_per_m2": 18.3, "asymmetry": 0.03, "Vzz_axis": "at 82° to its shortest bond (to O)", "isotope": "139La", "quadrupole_coupling_size_MHz": 91.2, "highest_NQR_line_MHz": 19.5}, "La2": {"Vzz_1e21_V_per_m2": 23.4, "asymmetry": 0.14, "Vzz_axis": "at 59° to its shortest bond (to O)", "isotope": "139La", "quadrupole_coupling_size_MHz": 116, "highest_NQR_line_MHz": 24.9}, "La3": {"Vzz_1e21_V_per_m2": 20.7, "asymmetry": 0.43, "Vzz_axis": "towards a neighbouring O", "isotope": "139La", "quadrupole_coupling_size_MHz": 103, "highest_NQR_line_MHz": 21.7}, "Ti1": {"Vzz_1e21_V_per_m2": -2.69, "asymmetry": 0.3, "isotope": "49Ti", "quadrupole_coupling_size_MHz": 16.1, "highest_NQR_line_MHz": 3.41}, "Ti2": {"Vzz_1e21_V_per_m2": -3.71, "asymmetry": 0.03, "isotope": "49Ti", "quadrupole_coupling_size_MHz": 22.2, "highest_NQR_line_MHz": 4.75}, "Ta": {"Vzz_1e21_V_per_m2": -8.17, "asymmetry": 0.7, "isotope": "181Ta", "quadrupole_coupling_size_MHz": 627, "highest_NQR_line_MHz": 127}, "O1": {"Vzz_1e21_V_per_m2": 2.06, "asymmetry": 0.91, "isotope": "17O", "quadrupole_coupling_size_MHz": 1.27, "highest_NQR_line_MHz": 0.342}, "O2": {"Vzz_1e21_V_per_m2": 2.43, "asymmetry": 0.37, "isotope": "17O", "quadrupole_coupling_size_MHz": 1.5, "highest_NQR_line_MHz": 0.439}, "O3": {"Vzz_1e21_V_per_m2": -1.07, "asymmetry": 0.65, "isotope": "17O", "quadrupole_coupling_size_MHz": 0.665, "highest_NQR_line_MHz": 0.186}, "O4": {"Vzz_1e21_V_per_m2": -0.39, "asymmetry": 0.26, "isotope": "17O", "quadrupole_coupling_size_MHz": 0.242, "highest_NQR_line_MHz": 0.072}, "O5": {"Vzz_1e21_V_per_m2": 1.45, "asymmetry": 0.48, "isotope": "17O", "quadrupole_coupling_size_MHz": 0.898, "highest_NQR_line_MHz": 0.259}, "O6": {"Vzz_1e21_V_per_m2": 1.31, "asymmetry": 0.64, "isotope": "17O", "quadrupole_coupling_size_MHz": 0.813, "highest_NQR_line_MHz": 0.228}, "O7": {"Vzz_1e21_V_per_m2": 1.95, "asymmetry": 0.49, "isotope": "17O", "quadrupole_coupling_size_MHz": 1.21, "highest_NQR_line_MHz": 0.347}, "O8": {"Vzz_1e21_V_per_m2": 0.73, "asymmetry": 0.61, "isotope": "17O", "quadrupole_coupling_size_MHz": 0.45, "highest_NQR_line_MHz": 0.127}, "O9": {"Vzz_1e21_V_per_m2": 0.36, "asymmetry": 0.45, "isotope": "17O", "quadrupole_coupling_size_MHz": 0.225, "highest_NQR_line_MHz": 0.065}, "O10": {"Vzz_1e21_V_per_m2": -0.44, "asymmetry": 0.56, "isotope": "17O", "quadrupole_coupling_size_MHz": 0.271, "highest_NQR_line_MHz": 0.077}, "O11": {"Vzz_1e21_V_per_m2": -1.92, "asymmetry": 0.79, "isotope": "17O", "quadrupole_coupling_size_MHz": 1.19, "highest_NQR_line_MHz": 0.325}}}, "ground_state": {"method": "r²SCAN", "program": "dft", "energy_above_hull_meV_per_atom": 7, "magnetic_order": "none"}, "notes_on_the_results": {"notes": ["Where the asymmetry is near 1, Vzz's sign and axis say little."]}, "run_times": {"this_property": ["r²SCAN single point with electric field gradients (34 atoms, 96 k-points): 38 s on 16 vCPUs (AMD EPYC)."]}}